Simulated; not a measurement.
{"step": "RhCl(PF3)2* → Rh(PF3)2* + Cl*", "covered_by": "H*, 20 in the cell, or 11.2 a nm²", "face": "Rh(211)", "about": "Part of a network of reactions for the thermal atomic layer deposition of Rh on itself. The slab was cut from the crystal at rev-vdW-DF2's lattice (a = 3.811 Å), and is 8.4 Å thick, with its lowest 50% of atoms held. It has (111) terraces three atoms wide, between (100) steps. In rev-vdW-DF2's tests of this slab with Cl, CO and an adatom, a finer k-mesh than the energies' moved an energy of adsorption by up to 0.02 eV (1.3%), a wider cell (where the site was the same) by 0.006 eV (0.4%), and more held layers by 0.03 eV (1.7%), where the percentages are of those energies' mean size. The clean slab has no moment in rev-vdW-DF2, but r²SCAN+rVV10 has a magnetic state that is 2 meV an atom lower, which isn't used.", "method": "Plane-wave PAW DFT in our DFT code. rev-vdW-DF2 made the structures and vibrations, from starts that learned potentials proposed, and r²SCAN+rVV10, optB88-vdW and RPBE are single points on those structures. optB88-vdW is close kin to rev-vdW-DF2, so their agreement shows little. RPBE has no dispersion, so it binds large fragments too weakly, to the slab and to each other. A star marks what is adsorbed. Energies are electronic, with no zero-point energy unless they say so. PET-MAD ran with D3 dispersion. The slab is Rh120, with its lowest 60 atoms held, in a cell of 1.78 nm² by 25 Å, with a dipole correction. Its k-mesh is 2×2 shifted for structures and 2×2 shifted for energies, which are extrapolated from a Gaussian smearing of 0.2 eV. Each energy had a search for lower electronic states. rev-vdW-DF2's also tested for a magnet, and the other methods have spin only where it found one. In a bond or a structure the slab's atoms are marked (s) and the layer's (l), and z is from the slab's highest atom under the layer alone. Atoms count as bonded within 1.22 times the sum of their covalent radii plus 0.1 Å, and hollows of different stacking aren't told apart. Wavenumbers are with the slab held still, so by the reduced mass the stretch of a bond to one of its atoms is too low, by up to about half where that atom is much the lighter. The layer is held still too, so the stretch of a heavy atom's bond to one of its light atoms can be several times too low. The layer's copies are spectators, and whatever the equation names is added to them. Every structure has that same count, which stay whole on the slab but are arranged anew, and its energy is taken against the layer alone, as its own search arranged it, which needn't be the lowest way. What is added can squeeze the spectators into the rest of a small cell, which can cost more than on a wide face at this coverage. Only a metal atom that is added, bare or in a complex, may bond to spectators, and not if one of its ligands is their like. Any other bond to one counts as another species, and so as another step. Whether such a layer would form, or last at a process's temperature, isn't tested here. Each reactant and product is at its lowest found, in a cell of its own with the whole layer. But RhCl(PF3)2* was sought by landing the free molecule, so a lower form may lie behind a barrier. A path may pass through such a form, and the values still count from the given one.", "the_layer_alone_in_rev-vdW-DF2": {"copies_by_their_bonds": {"H to 2 Rh": 10, "H to 3 Rh": 10}}, "search": "The learned potential PET-MAD began 18 scans and 40 guesses with the bonds half made, tried tops in 96 further arrangements of the spectators, and refined the lowest. DFT tried 3 of its lowest paths, and a lower one may exist. Moves between sites, of the spectators too, are taken to be faster than the step.", "known_errors": ["Against 15 barriers of small molecules on Ru, Rh, Ir and NiAl, derived from measurements (three are those of functionals that match molecular beams, one of them RPBE), the mean absolute error was 0.41 eV (46% of the mean size) in rev-vdW-DF2, 0.50 (55%) in r²SCAN+rVV10, 0.35 (39%) in optB88-vdW and 0.16 (18%) in RPBE. On average rev-vdW-DF2 put the 7 from the gas 0.56 eV (77%) too low, the 5 splittings on the surface 0.29 eV (31%) too low and the 3 recombinations 0.28 eV (22%) too high. In rev-vdW-DF2, 29 differences between them of over 0.2 eV (0.87 on average) were 58% off, and 86% had the right sign. So rev-vdW-DF2 missed our pass mark (0.2 eV and 25%, with differences under 50% off and 85% right in sign). RPBE met it. Trends between faces are barely tested. No measured case had a halogen, a precursor or a large ligand, or was on Mo or a silicide.", "In all 26 whole reactions that were checked against tabulated enthalpies (of metal halides, carbonyls and RuO₄), all four methods put the way from the gaseous precursor to the film too far uphill, by a mean 1.6 to 1.9 eV a molecule (47% to 57% of the mean size). Their spread doesn't show this error, and how it's shared among the steps is unknown.", "That check is of clean faces. Among spectators only two values were checked, water's binding among O on Ru and CO's barrier to burning among O on Rh (with 0.44 of a layer, against the measured 0.5), and the mean absolute error was 0.18 eV (20% of the mean size) in rev-vdW-DF2, 0.33 (37%) in r²SCAN+rVV10, 0.18 (21%) in optB88-vdW and 0.27 (30%) in RPBE. These are too few for a pass.", "A lower arrangement may exist. A fragment that is no step's reactant has seldom had such a start.", "Of 161 random states and tops on covered faces, a search twice as long from another seed found one lower by over 0.1 eV for 29 (18%), by 1.12 eV at most, and only a higher one for 25. It found one for 1 of the 2 that had none.", "In 14 random cases with no spin in the narrower cells, VASP's r²SCAN+rVV10 gave the saddles' heights over their two ends within 0.008 eV of this program's on average (1.0% of their mean size), and 0.04 eV at worst."], "outcome": "On the lowest proposed path DFT found no saddle, and its start relaxed straight to the products. The top is no stationary point: DFT relaxed it with its reacting coordinates held where PET-MAD's path was highest, and with springs on any other bond within the adsorbate that was about to part.", "top_above_the_free_molecule_eV": {"covered": {"rev-vdW-DF2": -3.54, "r²SCAN+rVV10": -4.22, "optB88-vdW": -3.43, "RPBE": -1.41, "range": "2.81 eV, 89% of their mean size (0.79 eV without RPBE)", "signs": "agree"}, "clean": {"rev-vdW-DF2": -4.16, "r²SCAN+rVV10": -4.73, "optB88-vdW": -4.16, "RPBE": -2.19}}, "entrance": "PET-MAD pressed the molecule through the layer onto the slab and lifted it off in several ways, and DFT relaxed only the highest point of the lowest one or two, with the height of its centre held and springs that keep its bonds from stretching far, which can raise it. A point whose layer then moved by over 0.8 Å is passed over, so the easiest way in may be lower. It lay 3.7 Å from the slab, and at 0.79 eV against the free molecule in rev-vdW-DF2. It was still 2.2 Å above the layer there, so that energy probably comes from bending the molecule or rearranging the layer, which weren't told apart. It may be a real cost of getting ready to bind, or may be the search's.", "in_rev-vdW-DF2": {"apart": {}, "along_the_path": {"top": {"eV_against_the_top_on_the_structures_mesh": 0.0, "parting_Rh1–Cl2_Å": 3.07, "bonded": "Rh to 5 Rh; Cl to 3 Rh; P to 1 Rh"}, "after": {"eV_against_the_top_on_the_structures_mesh": -0.39, "parting_Rh1–Cl2_Å": 4.58, "bonded": "Rh to 5 Rh; Cl to 2 Rh; P to 1 Rh"}}, "at_the_top": {"bonds_to_the_slab_Å": {"Rh1–Rh(s)": [2.6, 2.65, 2.69, 2.69, 2.7], "Cl2–Rh(s)": [2.45, 2.45, 2.61], "P4–Rh(s)": [2.16]}, "own_bonds_Å": {"Rh1–P4": 2.84, "F3–P4": 1.58, "P4–F5": 1.58, "P4–F6": 1.59, "Rh1–P8": 2.17, "F7–P8": 1.58, "P8–F9": 1.58, "P8–F10": 1.58}, "bader_charge_e": -0.31, "bader_charges_e": {"Rh1": -0.01, "Cl2": -0.37, "F3": -0.8, "P4": 2.39, "F5": -0.79, "F6": -0.79, "F7": -0.8, "P8": 2.44, "F9": -0.78, "F10": -0.8}, "work_function_eV": {"the_layer_alone": 5.7, "with_it": 5.66}, "wavenumbers_cm-1": "30 33 39 50 52 60 76 88 111 123 136 158 182 192 196 202 213 259 312 345 348 362 484 492 766 785 807 810 823 834", "to_the_nearest_spectators_Å": ["F7–H(l) 2.69", "P4–H(l) 2.92", "F7–H(l) 2.93"], "structure_Å": "Rh1 0.00 0.00 0.83; Cl2 2.84 0.87 1.60; F3 -0.62 2.35 2.64; P4 -1.93 1.59 2.18; F5 -2.05 0.54 3.36; F6 -2.96 2.62 2.82; F7 1.29 -2.53 2.40; P8 0.23 -1.37 2.49; F9 0.69 -0.75 3.87; F10 -0.99 -2.22 3.03; Rh(s) -0.26 1.43 -1.43; Rh(s) 0.30 -1.21 -1.51; Rh(s) 2.14 0.54 -0.73; Rh(s) -2.38 1.05 0.13; Rh(s) -1.83 -1.64 -0.02; Rh(s) 4.02 2.33 0.02; Rh(s) 4.54 -0.32 0.02; H(l) 0.32 -3.75 0.21; H(l) -4.13 0.66 0.49; H(l) 3.33 -3.31 0.45"}}, "notes": ["RhCl(PF3)2* has no energy on this layer, as no state was found in which both stay whole, with no bond between them that would count as another species.", "On the clean face, the Rh–Cl distance is already 2.88 Å in the minimum before the saddle, which is past what counts as a bond. "], "run_times": ["a search for a fragment's layers with the learned potential PET-MAD (162 atoms): 3,652 s on 16 vCPUs (AMD EPYC).", "anneals by molecular dynamics, and relaxations with a learned potential, and not DFT (140 atoms): 106 s on one shared H100.", "relaxations with a learned potential, and not DFT (140 atoms): 1 s on one shared H100.", "rev-vdW-DF2 relaxation of a slab in our DFT code, 4 runs (140 atoms): 114 to 231 s each on 16 vCPUs (AMD EPYC).", "rev-vdW-DF2 single point on a slab in our DFT code, with a search for lower electronic states, 4 runs (140 to 150 atoms): 67 to 1,032 s each on 16 vCPUs (AMD EPYC, Intel Xeon).", "a search for a fragment's poses with the learned potential PET-MAD (130 atoms): 2,266 s on 16 vCPUs (AMD EPYC).", "a search for a step's saddles with the learned potential PET-MAD, 2 runs (130 to 150 atoms): 1,380 to 1,937 s each on 16 vCPUs (AMD EPYC, Intel Xeon).", "a search for a fragment's poses among spectators with the learned potential PET-MAD (150 atoms): 1,248 s on 16 vCPUs (AMD EPYC).", "rev-vdW-DF2 search for a saddle and its ends in our DFT code, with the learned potential PET-MAD choosing the steps (150 atoms): 14,272 s on 16 vCPUs (Intel Xeon).", "r²SCAN+rVV10 single point on a slab in our DFT code, with a search for lower electronic states, 2 runs (140 to 150 atoms): 243 to 933 s each on 16 vCPUs (AMD EPYC, Intel Xeon).", "optB88-vdW single point on a slab in our DFT code, with a search for lower electronic states, 2 runs (140 to 150 atoms): 100 to 122 s each on 16 vCPUs (AMD EPYC, Intel Xeon).", "RPBE single point on a slab in our DFT code, with a search for lower electronic states, 2 runs (140 to 150 atoms): 112 to 158 s each on 16 vCPUs (AMD EPYC, Intel Xeon).", "rev-vdW-DF2 force constants of an adsorbate by finite differences in our DFT code, 2 runs (150 atoms): 1,322 to 1,890 s each on 16 vCPUs (AMD EPYC, Intel Xeon)."]}